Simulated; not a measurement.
{"formula": "Ta6CrGa2", "space_group": "P-62m", "property": "plasma frequency and Fermi velocity", "method": {"name": "r²SCAN", "program": "The DFT code and BoltzTraP2 26.3.1", "known_error": "In our tests on 28 metals, its plasma frequencies missed the measured ones by 13% in the median and were mostly too high, most of all in the magnets Fe and FeSn, at 1.7 and 2.6 times the measured."}, "notes": ["BoltzTraP2 interpolated the bands from 132 irreducible k-points. The sums over the Fermi surface are at 300 K, without spin–orbit coupling. The plasma frequency is Drude's, unscreened. All electrons are taken to have one mean free path λ, which isn't calculated. Correlations that make electrons heavier are left out.", "The remaining notes are on the crystal's structure and ground state.", "r²SCAN puts the magnetic metals Cr, Fe and Co too low in energy beside many of their compounds, so one that has been made can seem unstable, most of all where that element is among its competing phases."], "structure": {"cell": {"a": 7.345, "c": 3.214}, "sites": [["Ta", "3f", 0.3994, 0, 0], ["Ta", "3g", 0.7414, 0, 0.5], ["Cr", "1a", 0, 0, 0], ["Ga", "2d", "1/3", "2/3", 0.5]], "relaxed_in": "r²SCAN", "starting_structure": "a calculated one from the Alexandria database"}, "values": {"plasma_frequency_eV": 3.86, "rms_fermi_velocity_1e5_m_per_s": 3.58, "resistivity_times_mean_free_path_1e-16_ohm_m2": 12.5, "lowest_plasma_frequency_eV": 2.43, "highest_plasma_frequency_eV": 5.73, "resistivity_times_mean_free_path_along_best_axis_1e-16_ohm_m2": 6.07, "resistivity_times_mean_free_path_along_worst_axis_1e-16_ohm_m2": 26.6}, "ground_state": {"method": "r²SCAN", "program": "dft", "energy_above_hull_meV_per_atom": 98, "magnetic_order": "none"}, "notes_on_the_results": {"notes": ["The plasma frequency is 2.43 eV in the ab plane and 5.73 along c, with a root mean square of 3.86. On their own k-mesh, these sums have 0.74 states per eV and atom at the Fermi level.", "The resistivity times λ is 26.6 × 10⁻¹⁶ Ω m² in the ab plane and 6.07 along c, with a harmonic mean of 12.5."]}, "run_times": {"this_property": ["r²SCAN single point with band energies, 2 runs (9 atoms, 324 k-points): 24 s (bands at 64 k-points) and 33 s (bands at 132 k-points) on 4 vCPUs (Intel Xeon).", "r²SCAN single point with band energies (9 atoms, 324 k-points, bands at 320 k-points): 37 s on 16 vCPUs (Intel Xeon).", "BoltzTraP2, band interpolation and Boltzmann transport, 2 runs (9 atoms, 8 bands): 5 s (132 irreducible k-points) and 6 s (64 irreducible k-points) on 4 vCPUs (AMD EPYC).", "Together these used 14 vCPU-minutes."]}}